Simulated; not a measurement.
{"formula": "CaZrO3", "space_group": "Cmcm", "property": "band gap", "method": {"name": "HSE06, without phonons or spin–orbit coupling, but for the values that name the coupling", "program": "dft"}, "structure": {"cell": {"a": 8.02, "b": 8.078, "c": 8.085}, "sites": [["Ca", "4c", 0, 0.0106, 0.25], ["Ca", "4c", 0, 0.4812, 0.25], ["Zr", "8d", 0.25, 0.25, 0], ["O", "8e", 0.1838, 0, 0], ["O", "8f", 0, 0.3112, 0.5529], ["O", "8g", 0.1878, 0.2582, 0.25]], "relaxed_in": "r²SCAN", "starting_structure": "a guess, made by putting other elements into another crystal's structure, and relaxing or resizing it with learned potentials"}, "values": {"band_gap_eV": 5.21, "gap_type": "direct", "valence_top_at": "Γ", "conduction_bottom_at": "Γ", "least_direct_gap_eV": 5.21, "band_gap_with_spin_orbit_eV": 5.2}, "ground_state": {"method": "r²SCAN", "program": "dft", "energy_above_hull_meV_per_atom": 35, "band_gap_eV": 4.17, "magnetic_order": "none"}, "notes_on_the_results": {"notes": ["The gap with spin–orbit coupling is HSE06's, less the 0.01 eV that the coupling takes from the gap in r²SCAN on this structure.", "The remaining notes are on the crystal's structure and ground state.", "The crystal lies 35 meV per atom above another structure of this formula, a measured one (COD 1532747) in space group Pnma."], "on_the_method": {"known_error": "In our tests on crystals other than halides to which it gave 4 to 6 eV, HSE06 missed 14 measured band gaps by 0.4 eV on average, nearly always too narrow, and 28 edges of absorption by as much, either way."}}, "run_times": {"this_property": ["HSE06 single point (20 atoms, 32 k-points): 21 s on 16 vCPUs (AMD EPYC).", "r²SCAN+SOC single point with band energies (20 atoms, 32 k-points, with a search for the band edges over many further k-points): 18 s on 16 vCPUs (AMD EPYC).", "Together these used 10 vCPU-minutes.", "Of these, the runs added for a study of the band edges with spin–orbit coupling (methods run: r²SCAN+SOC) used 4.8 vCPU-minutes.", "A calculation may also rest on runs that weren't added for it."]}}